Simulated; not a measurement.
{"step": "Ir(chd)* → Ir(cyclo[CH2CHCHCHCHCH])* + H*", "abbreviations": {"chd": "1,3-cyclohexadiene, C6H8"}, "face": "Ir(211)", "about": "Part of a network of reactions for the thermal atomic layer deposition of Ir on itself. The slab was cut from the crystal at rev-vdW-DF2's lattice (a = 3.859 Å), and is 8.5 Å thick, with its lowest 50% of atoms held. It has (111) terraces three atoms wide, between (100) steps. In rev-vdW-DF2's tests of this slab with Cl, CO and an adatom, a finer k-mesh than the energies' moved an energy of adsorption by up to 0.008 eV (0.4%), a wider cell (where the site was the same) by 0.009 eV (0.5%), and more held layers by 0.02 eV (1.2%), where the percentages are of those energies' mean size.", "method": "Plane-wave PAW DFT in our DFT code. rev-vdW-DF2 made the structures and vibrations, from starts that learned potentials proposed, and r²SCAN+rVV10, optB88-vdW and RPBE are single points on those structures. optB88-vdW is close kin to rev-vdW-DF2, so their agreement shows little, and RPBE has no dispersion, so it binds large fragments too weakly. A star marks what is adsorbed. Each fragment is alone in its cell on a clean face, where a film that grows is crowded and rough. Energies are electronic, with no zero-point energy unless they say so. The slab is Ir72, with its lowest 36 atoms held, in a cell of 1.09 nm² by 27.5 Å, with a dipole correction. Its k-mesh is 2×2 shifted for structures and 3×3 shifted for energies, which are extrapolated from a Gaussian smearing of 0.2 eV. Each energy had a search for lower electronic states. rev-vdW-DF2's also tested for a magnet, and the other methods have spin only where it found one. Wavenumbers are with the slab held still, so by the reduced mass the stretch of a bond to one of its atoms is too low, by up to about half where that atom is much the lighter. Reactants and products are each at their lowest found, and apart, from runs that aren't among those timed here. Atoms count as bonded within 1.22 times the sum of their covalent radii plus 0.1 Å, and hollows of different stacking aren't told apart.", "search": "The learned potential PET-MAD began 18 scans and 40 guesses with the bonds half made, and refined the lowest, which it also tried at 24 other places. Another learned potential climbed from 32 copies of the lowest tops. A second search began from a low pose of Ir(chd)* that DFT had relaxed, and DFT also tried pulling that apart. DFT tried 5 of the lowest paths, and a lower one may exist. Moves between sites and conformers are taken to be faster than the step. One calculator jumped between all these structures, which is the likely cause of any warning on its trajectory's energy.", "known_errors": ["Against 15 barriers of small molecules on Ru, Rh, Ir and NiAl, derived from measurements (three are those of functionals that match molecular beams, one of them RPBE), the mean absolute error was 0.41 eV (46% of the mean size) in rev-vdW-DF2, 0.50 (55%) in r²SCAN+rVV10, 0.35 (39%) in optB88-vdW and 0.16 (18%) in RPBE. On average rev-vdW-DF2 put the 7 from the gas 0.56 eV (77%) too low, the 5 splittings on the surface 0.29 eV (31%) too low and the 3 recombinations 0.28 eV (22%) too high. In rev-vdW-DF2, 29 differences between them of over 0.2 eV (0.87 on average) were 58% off, and 86% had the right sign. So rev-vdW-DF2 missed our pass mark (0.2 eV and 25%, with differences under 50% off and 85% right in sign). RPBE met it. Trends between faces are barely tested. No measured case had a halogen, a precursor or a large ligand, or was on Mo or a silicide.", "In all 26 whole reactions that were checked against tabulated enthalpies (of metal halides, carbonyls and RuO₄), all four methods put the way from the gaseous precursor to the film too far uphill, by a mean 1.6 to 1.9 eV a molecule (47% to 57% of the mean size). Their spread doesn't show this error, and how it's shared among the steps is unknown.", "A random 162 steps were searched again on PET-MAD alone, about three times as hard and from another seed. In rev-vdW-DF2 its top was over 0.1 eV lower (about 14% of a typical barrier) in 24, and that much higher in 11. Only 10 of the lower ones were converged saddles that lead to the products, and those were at most 0.5 eV lower.", "As a test of the program alone, VASP made r²SCAN+rVV10 single points on the same structures for 1099 steps of smaller fragments without spin. Its barriers differed from our DFT code's by a mean 0.004 eV (0.6% of their mean size), and by at most 0.03."], "outcome": "The top is a saddle that was converged on DFT's forces, with a negative curvature along its mode. DFT relaxations from its two sides gave the structures before and after it. Those could stop at 0.05 eV/Å, so either may be a shelf and no true minimum.", "top_above_the_reactants_eV": {"rev-vdW-DF2": 0.36, "r²SCAN+rVV10": 0.31, "optB88-vdW": 0.45, "RPBE": 0.44, "range": "0.14 eV, 36% of their mean size (0.14 eV without RPBE)"}, "reaction_energy_eV": {"rev-vdW-DF2": -0.58, "r²SCAN+rVV10": -0.7, "optB88-vdW": -0.5, "RPBE": -0.48, "range": "0.22 eV, 39% of their mean size (0.20 eV without RPBE)", "signs": "agree"}, "rates": {"about": "By transition-state theory, at kT/h over the highest in free energy of the top and the two sides, with no tunnelling, diffusion or count of equivalent paths. Where two fragments meet, a constant is per site, and is to be multiplied by both coverages. The adsorbate's atoms vibrate harmonically on a rigid slab, with imaginary modes and those under 50 cm⁻¹ raised to that, which understates the entropy of what is loosely bound.", "°C": [200, 300, 400], "forward": {"rev-vdW-DF2_zero_point_change_to_the_top_eV": -0.12, "rev-vdW-DF2_prefactor_over_the_top_at_300_°C_per_s": "4.8e+12", "log10_rate_constant_per_s": {"rev-vdW-DF2": [10.0, 10.5, 10.9], "r²SCAN+rVV10": [10.6, 11.0, 11.3], "optB88-vdW": [9.0, 9.7, 10.2], "RPBE": [9.2, 9.8, 10.3], "range": [1.6, 1.3, 1.1], "range_without_RPBE": [1.6, 1.3, 1.1]}}, "backward": {"rev-vdW-DF2_zero_point_change_to_the_top_eV": 0.0, "rev-vdW-DF2_prefactor_over_the_top_at_300_°C_per_s": "5.7e+12", "log10_rate_constant_per_s": {"rev-vdW-DF2": [2.8, 4.6, 5.8], "r²SCAN+rVV10": [2.1, 4.0, 5.3], "optB88-vdW": [2.6, 4.4, 5.7], "RPBE": [2.9, 4.7, 5.9], "range": [0.8, 0.7, 0.6], "range_without_RPBE": [0.7, 0.6, 0.5]}}}, "in_rev-vdW-DF2": {"apart": {"Ir(chd)*": "Ir to 5 Ir; C to 1 Ir (×2)", "Ir(cyclo[CH2CHCHCHCHCH])*": "Ir to 5 Ir; C to 1 Ir (×3)", "H*": "H to 2 Ir"}, "along_the_path": {"before": {"eV_against_the_top_on_the_structures_mesh": -0.01, "parting_C11–H13_Å": 1.23, "bonded": "Ir to 5 Ir; C to 1 Ir (×3); H to 1 Ir"}, "top": {"eV_against_the_top_on_the_structures_mesh": 0.0, "parting_C11–H13_Å": 1.39, "bonded": "Ir to 5 Ir; C to 1 Ir (×3); H to 1 Ir"}, "after": {"eV_against_the_top_on_the_structures_mesh": -0.37, "parting_C11–H13_Å": 2.27, "bonded": "Ir to 5 Ir; C to 1 Ir (×3); H to 2 Ir"}}, "at_the_top": {"bonds_to_the_slab_Å": {"Ir1–Ir(s)": [2.56, 2.61, 2.62, 2.71, 2.75], "C2–Ir(s)": [2.13], "C11–Ir(s)": [2.35], "H13–Ir(s)": [1.76], "C14–Ir(s)": [2.19]}, "own_bonds_Å": {"Ir1–C4": 2.16, "C2–C4": 1.49, "Ir1–C6": 2.16, "C4–C6": 1.43, "C6–C8": 1.51, "C8–C11": 1.54, "C11–H13": 1.39, "C2–C14": 1.49, "C11–C14": 1.47}, "bader_charge_e": 0.02, "bader_charges_e": {"Ir1": 0.11, "C2": -0.08, "C4": -0.1, "C6": -0.09, "C8": 0.04, "C11": -0.07, "C14": -0.09}, "work_function_eV": {"clean": 5.53, "with_it": 4.4}, "d_band_centre_of_the_bonded_atoms_when_clean_eV": -2.07, "largest_move_of_a_slab_atom_Å": 0.17, "wavenumbers_cm-1": "469i 93 94 123 144 163 176 211 329 381 437 505 511 531 572 663 785 790 813 848 865 877 899 925 974 1049 1104 1116 1158 1183 1233 1289 1317 1327 1348 1377 1412 1627 2769 2910 3012 3020 3029 3032 3040", "structure_Å": "Ir1 0.00 0.00 0.80; C2 -2.60 -0.69 2.16; H3 -2.92 -1.65 2.58; C4 -1.22 -0.29 2.57; H5 -0.67 -0.99 3.20; C6 -0.81 1.08 2.50; H7 0.03 1.39 3.12; C8 -1.83 2.18 2.29; H9 -1.86 2.79 3.21; H10 -1.48 2.90 1.51; C11 -3.29 1.76 2.04; H12 -4.00 2.45 2.49; H13 -3.39 2.22 0.73; C14 -3.66 0.35 2.15; H15 -4.58 0.11 2.69; Ir(s) -0.87 0.93 -1.41; Ir(s) 1.30 -0.82 -1.31; Ir(s) 1.58 1.75 -0.62; Ir(s) -0.17 -2.59 0.03; Ir(s) -2.33 -0.95 0.07; Ir(s) -4.37 0.88 0.15"}}, "run_times": ["a search for a fragment's poses with the learned potential PET-MAD (87 atoms): 789 s on 16 vCPUs (Intel Xeon).", "a search for a step's saddles with the learned potential PET-MAD, 2 runs (87 atoms): 1,349 to 2,123 s each on 16 vCPUs (AMD EPYC, Intel Xeon).", "rev-vdW-DF2 search for a saddle and its ends in our DFT code, with the learned potential PET-MAD choosing the steps, 3 runs (87 atoms): 690 to 3,639 s each on 16 vCPUs (AMD EPYC, Intel Xeon).", "rev-vdW-DF2 relaxation of a slab in our DFT code (72 atoms): 37 s on 16 vCPUs (AMD EPYC).", "rev-vdW-DF2 single point on a slab in our DFT code, with a search for lower electronic states, 3 runs (72 to 87 atoms): 43 to 1,266 s each on 16 vCPUs (AMD EPYC, Intel Xeon).", "r²SCAN+rVV10 single point on a slab in our DFT code, with a search for lower electronic states, 2 runs (72 to 87 atoms): 302 to 421 s each on 16 vCPUs (AMD EPYC, Intel Xeon).", "optB88-vdW single point on a slab in our DFT code, with a search for lower electronic states, 2 runs (72 to 87 atoms): 76 to 134 s each on 16 vCPUs (AMD EPYC, Intel Xeon).", "RPBE single point on a slab in our DFT code, with a search for lower electronic states, 2 runs (72 to 87 atoms): 53 to 90 s each on 16 vCPUs (AMD EPYC, Intel Xeon).", "searches for saddles and their ends with a learned potential, and not DFT (87 atoms): 23 s on one shared H100.", "rev-vdW-DF2 force constants of an adsorbate by finite differences in our DFT code, 3 runs (87 atoms): 774 to 1,633 s each on 16 vCPUs (Intel Xeon)."]}